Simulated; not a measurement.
{"formula": "ScCo3Ru3P4", "space_group": "P-6m2", "property": "orbital make-up of the electronic states", "method": {"name": "r²SCAN, with Löwdin's projections of the states", "program": "our DFT code", "known_error": "In our tests on 61 crystals, our DFT code and VASP agreed within 0.05 eV on a centre and 1 point on a share nine times in ten, but another choice of orbitals often changes a share by 10 to 60% of itself, and typically moves a centre by 0.1 eV, or by 0.3 for an early metal's d and 0.7 for a metal's p."}, "notes": ["Our DFT code projects the states on free atoms' orbitals, made orthogonal by Löwdin's method, and our own script averages over energy, so counts and shares are approximate.", "A shell's centre is the mean energy of the middle 80% of its filled states, over all its element's atoms, and its marks are the means around their 10% and 90% points. Its count includes its share of the bonds, so a formally empty shell has one too.", "Energies are from the Fermi level, and states are counted down to −12 eV, or −17 for Sc 3d and P 3p. A shell may have gaps between its marks, so its centre is a mean and needn't be a level. Weight in a distant band can pull a mark far out, and the centre too.", "Densities of states are of both spins, and are converged to about 5%, except beside narrow peaks and in dips. Those at the Fermi level are averaged over about 0.1 eV, so beside a steep edge they take in its tail.", "The rest of the states lies in shells that aren't named, such as most elements' outer s, or in no orbital, as between the atoms. Most metals' empty p shells aren't projected on, so their neighbours' counts and shares take in part of that weight.", "The d shell of Sc is wide enough to take in part of the neighbours' states, so its weight in the filled states and at the Fermi level can be too high.", "The remaining notes are on the crystal's structure and ground state.", "r²SCAN puts the magnetic metals Cr, Fe and Co too low in energy beside many of their compounds, so one that has been made can seem unstable, most of all where that element is among its competing phases.", "r²SCAN can give a metal moments that are too large, or that the real one lacks, and can choose the wrong order."], "caution": "The crystal's structure or ground state is in some doubt; see the notes after the results.", "values": {"filled_shells": {"Sc 3d": {"electrons_per_atom": 2.0, "centre_eV": -3.08, "lower_mark_eV": -8.2, "upper_mark_eV": -0.7}, "Co 3d": {"electrons_per_atom": 7.9, "centre_eV": -2.21, "lower_mark_eV": -4.7, "upper_mark_eV": -0.8}, "Ru 4d": {"electrons_per_atom": 7.3, "centre_eV": -3.21, "lower_mark_eV": -6.4, "upper_mark_eV": -0.8}, "P 3p": {"electrons_per_atom": 3.6, "centre_eV": -5.41, "lower_mark_eV": -7.4, "upper_mark_eV": -2.3}}, "states_at_the_fermi_level_per_eV_per_atom": 0.47, "mean_states_per_eV_per_atom_in_ranges_from_the_fermi_level": {"−1.5 to 0 eV": 0.91, "−0.3 to 0 eV": 0.57, "0 to 0.3 eV": 0.4, "0 to 1.5 eV": 0.5}, "shares_at_the_fermi_level_percent": {"Ru 4d": 39, "Co 3d": 37, "P 3p": 10, "Sc 3d": 7, "the rest": 6}, "states_at_the_fermi_level_per_eV_per_atom_of_its_element": {"Sc 3d": 0.37, "Co 3d": 0.65, "Ru 4d": 0.67, "P 3p": 0.14}}, "structure": {"cell": {"a": 6.658, "c": 3.591}, "sites": [["Sc", "1a", 0, 0, 0], ["Co", "3k", 0.1984, 0.8016, 0.5], ["Ru", "3j", 0.5309, 0.4691, 0], ["P", "1c", "1/3", "2/3", 0], ["P", "3k", 0.817, 0.183, 0.5]], "relaxed_in": "r²SCAN", "starting_structure": "a calculated one, made by putting other elements into a structure from the Materials Project or the Crystallography Open Database and relaxing it with the learned potential PET-OMat"}, "ground_state": {"method": "r²SCAN", "program": "our DFT code", "energy_above_hull_meV_per_atom": 18, "magnetic_order": "antiferromagnetic", "kind_of_order_is_decided_in_this_method": false}, "notes_on_the_results": {"notes": ["Within 1.5 eV of the Fermi level the density of states, per eV and atom and averaged over about 0.1 eV, is highest (1.71) at the lower end of that range. Within 1.5 eV of the Fermi level it is lowest (0.40) at +0.10 eV.", "The remaining notes are on the crystal's structure and ground state.", "The magnetic order is undecided, since the lowest states are too close to rank with confidence."]}, "run_times": {"this_property": ["Our DFT code, r²SCAN single point with density of states (22 atoms, 180 k-points, 1,080-point k-mesh for the density of states, spin-polarised): 3.1 min on 16 vCPUs (AMD EPYC)."]}}